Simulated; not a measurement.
{"formula": "KGaAs2O7", "space_group": "P-1", "property": "effective masses", "method": {"name": "r²SCAN without spin–orbit coupling or phonons, as the bare bands' conductivity masses, averaged over each edge's carriers at 300 K", "program": "The DFT code and BoltzTraP2 26.3.1", "known_error": "We have no test on bands as narrow as its holes', whose masses depend strongly on the functional, and whose real carriers often hop as small polarons, while in our tests the electrons' masses of 12 semiconductors were 8% off HSE06's."}, "notes": ["A carrier's mass is the harmonic mean over directions.", "The distance to the next band is the least at one k-point, among the states within 0.1 eV of the edge.", "Coordinates of k are in the reciprocal axes of the conventional cell.", "The remaining notes are on the crystal's structure and ground state.", "The gap in r²SCAN is typically 20 to 30% too narrow, by our tests."], "values": {"electron_mass_mₑ": 0.46, "electron_masses_by_direction_mₑ": {"at 16° from the normal to the ac plane": 0.44, "at 11° from [10−1]": 0.45, "at 13° from [1−11]": 0.49}, "electron_density_of_states_mass_mₑ": 0.45, "effective_density_of_conduction_states_at_300_K_per_cm3": 7.6e+18, "conduction_bottom_at": "Γ", "distance_to_the_next_conduction_band_eV": 1.88, "hole_mass_mₑ": 7.6, "hole_masses_by_direction_mₑ": {"at 2° from the normal to the ab plane": 5.0, "at 11° from b": 8.0, "at 18° from the normal to the bc plane": 14}, "hole_density_of_states_mass_mₑ": 7.5, "effective_density_of_valence_states_at_300_K_per_cm3": 5.2e+20, "valence_top_at": "zone-boundary point k = (0, 0, 0.5)", "distance_to_the_next_valence_band_eV": 0.05}, "structure": {"cell": {"a": 6.293, "b": 6.381, "c": 8.195, "alpha": 96.24, "beta": 104.06, "gamma": 103.8}, "sites": [["K", "1a", 0, 0, 0], ["K", "1b", 0, 0, 0.5], ["Ga", "2i", 0.3757, 0.6926, 0.2242], ["As", "2i", 0.1735, 0.4652, 0.8096], ["As", "2i", 0.4829, 0.2457, 0.3343], ["O", "2i", 0.0913, 0.6964, 0.2807], ["O", "2i", 0.208, 0.6513, 0.9788], ["O", "2i", 0.2318, 0.6157, 0.6477], ["O", "2i", 0.3112, 0.3767, 0.2225], ["O", "2i", 0.334, 0.2895, 0.83], ["O", "2i", 0.4272, 0.0025, 0.213], ["O", "2i", 0.4476, 0.2363, 0.5286]], "relaxed_in": "r²SCAN", "starting_structure": "a measured one from the Crystallography Open Database"}, "ground_state": {"method": "r²SCAN", "program": "dft", "energy_above_hull_meV_per_atom": 0, "magnetic_order": "none"}, "run_times": {"this_property": ["r²SCAN single point with band energies, 5 runs (22 atoms, 40 k-points): from 19 s (bands at 106 k-points) to 27 s (bands at 301 k-points) on 16 vCPUs (AMD EPYC), summing to 1.9 min.", "BoltzTraP2, band interpolation and Boltzmann transport (22 atoms, 8 bands, 621 irreducible k-points): 10 s on 4 vCPUs (Intel Xeon).", "Together these used 30 vCPU-minutes."]}}